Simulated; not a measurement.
{"formula": "La3Zn3SbSi2O14", "space_group": "P321", "property": "second-order optical susceptibility", "method": {"name": "r²SCAN perturbation theory to third order, for the electrons at low frequency with the ions held", "program": "The DFT code, with our own scripts for the figures over directions", "known_error": "In our tests on 17 crystals with gaps over 1.5 eV in r²SCAN, a main entry was typically 15% from the one measured with infrared light and at worst 3 times it, in NaNO₂, and small entries were far rougher."}, "notes": ["The response has local fields but no excitons, and keeps r²SCAN's own gap, which is about 4.1 eV on its k-mesh, though a mesh can miss the band edges.", "d is half of χ⁽²⁾, in Voigt's notation with x along a and z along c. Symmetry, and Kleinman's at low frequency, gives the entries that aren't listed, and all change sign in the inverted crystal.", "A powder's d is Kurtz and Perry's root mean square over orientations, which ignores phase matching. The largest d is a size, without its sign.", "Miller's ratio is the powder's d over the cube of the mean linear susceptibility.", "r²SCAN can make the gap of an oxide of Zn far too narrow and the electrons' response too large, as in our tests it made ZnO's d₃₃ three times what Zu et al. (arXiv:2304.14532) measured.", "The values leave out spin–orbit coupling.", "The remaining notes are on the crystal's structure and ground state.", "The gap in r²SCAN is typically 20 to 30% too narrow, by our tests."], "caution": "Some of these results are doubtful; see the notes after them.", "structure": {"cell": {"a": 8.27, "c": 5.162}, "sites": [["La", "3e", 0.4244, 0, 0], ["Zn", "3f", 0.7575, 0, 0.5], ["Sb", "1a", 0, 0, 0], ["Si", "2d", "1/3", "2/3", 0.5578], ["O", "2d", "1/3", "2/3", 0.243], ["O", "6g", 0.0876, 0.2271, 0.2176], ["O", "6g", 0.1618, 0.682, 0.691]], "relaxed_in": "r²SCAN", "starting_structure": "a calculated one from the Open Quantum Materials Database"}, "values": {"powder_d_pm_per_V": 1.51, "largest_d_with_pump_and_harmonic_polarised_alike_pm_per_V": 2.18, "light_polarised_for_that_d": "along a", "d_pm_per_V": {"d11": -2.18}, "refractive_indices_for_light_polarised": {"across c": 1.896, "along c": 1.887}, "miller_ratio_pm_per_V": 0.087}, "ground_state": {"method": "r²SCAN", "program": "dft", "energy_above_hull_meV_per_atom": 2, "magnetic_order": "none"}, "notes_on_the_results": {"notes": ["A vibration at Γ is imaginary, at 47i cm⁻¹, so in r²SCAN the crystal would distort, unless zero-point motion or heat holds it. The values are for the structure as it stands."]}, "run_times": {"this_property": ["r²SCAN DFPT Raman tensors and χ⁽²⁾ with their ground state (23 atoms, 12 k-points, 36-point k-mesh for the density and further k-points of its own for the field's response): 2.3 min on 16 vCPUs (Intel Xeon)."]}}